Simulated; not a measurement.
{"material": "amorphous SiO₂/largely crystalline HfO₂ with an oxide layer of 75% Ge and 25% Mg", "family": "dipole layers between amorphous silica and largely crystalline hafnia", "design": {"dopant": "Mg", "codopant": "Ge", "share": 75}, "added_cations_1e14_per_cm2": {"Ge": 5.44, "Mg": 1.81}, "method": "Learned potentials made this structure. NEP89 quenched the two films, and PET-MAD relaxed them, and then, with every mass set to 25 u, melted the middle of the stack at 5000 K, held it at 3200 K for 4.5 ps, cooled it to 1400 K in 9 ps and then to 100 K, and relaxed it. r²SCAN at 500 eV (PAW, Γ point, dipole correction) then relaxed it for up to 12 steps, towards 0.12 eV/Å. Atoms tagged 0 stayed where the potentials put them, and those tagged 2 moved as one body. The undoped stacks' and crystalline oxides' values were calculated beforehand in the DFT code, with the same PAW files. A threshold shift is the vacuum step of a blank, which is the same stack with a layer of HfO₂, less this stack's.", "check_against_measurements": "This method missed its check: for six elements, differences between mean shifts were 0.32 V off, where 0.25 was allowed and predicting no change gives 0.44. That supports a large change's direction, and not its size. The other quantities are unchecked. No measured shift was compared for Ge.", "limits": "There is no silicon channel, gate metal or fixed charge, and the layer was put at the interface by hand. The potentials have no explicit long-range electrostatics. PET-MAD's energies favour large dipoles more than r²SCAN's do, so it probably exaggerates differences between layers. The slab's free faces can set its gap. The melt's height is fixed by an assumed volume for each oxide, which the added thickness mostly repeats.", "note": "This is one small glass. Its step scatters from glass to glass by 0.6 to 1.2 V, depending on the layer, so only the mean of many is a prediction. A state's shares are as the DFT code divides it among the atoms, and another division would give other shares.", "zero_of_the_shifts": "The blank only adds HfO₂ to HfO₂, which should shift nothing, yet its vacuum step lies 0.26 ± 0.05 V from that of the stack with no layer, for an unknown cause. So the zero of these shifts is unsure by about that much, and those from the blank were mostly more negative than the measured ones. This layer's mean shift is negative from the blank and positive from the stack with no layer, so the calculation doesn't show which way it moves a threshold.", "threshold_shift_of_all_cells_V": {"mean": -0.193, "standard_error": 0.07, "cells": 127, "mean_from_the_stack_with_no_layer": 0.063}, "r2SCAN": {"vacuum_step_hafnia_less_silica_eV": 0.368, "slab_gap_eV": 2.489, "highest_filled_state_shares": {"O": 0.95, "Si": 0.0, "Hf": 0.05, "Ge": 0.0, "Mg": 0.0}, "lowest_empty_state_shares": {"O": 0.59, "Si": 0.1, "Hf": 0.0, "Ge": 0.31, "Mg": 0.0}, "threshold_shift_V": -1.334, "largest_force_left_eV_per_angstrom": 0.211, "dopants": {"Ge": {"effective_coordination_number": 3.93, "oxygen_bond_angstrom": 1.748, "share_of_its_oxygens_on_Si": 0.55, "share_of_its_oxygens_on_Hf": 0.36}, "Mg": {"effective_coordination_number": 4.23, "oxygen_bond_angstrom": 2.008, "share_of_its_oxygens_on_Si": 0.22, "share_of_its_oxygens_on_Hf": 0.78}}, "Si_O_Si_bridges": 38, "oxygens_on_one_Si": 20, "O_O_bonds": 0}, "HSE06_on_that_structure": {"vacuum_step_hafnia_less_silica_eV": 0.362, "slab_gap_eV": 3.555}, "structure_from_the_learned_potentials": {"cell_angstrom": [10.5, 10.5, 29.0], "elements": "O Si Si Si O O O Si O O O O O O O Si O O Si Si O O Si O O Si O O Si O Si O Si O Si O O O Si O O O O O Si Si O O O Si O O O O Si O O Si O O O O O Si O Si O Si Si Si O O O O Hf O O O Hf Hf O Hf O Hf Hf O O Hf O O O O Hf O O O O Hf Hf O O O Hf O O Hf O O O O Hf O Hf Hf O O Hf Hf Hf O O O O O O O O O Hf O O Hf Hf Hf Hf O O O O Hf O O O O O Ge O Ge O O O Ge O O O O Ge O Ge O Mg Ge O O O Mg", "tags": "0001010110010101001110110111000101111000000100001001010101111010110001011212121111122222121211121222222211212221121212112122121111212212112221111111111111111111111111", "positions_angstrom": [[7.743, 0.365, 5.67], [9.655, 6.299, 8.288], [7.18, 1.645, 6.545], [9.344, 6.337, 11.287], [1.966, 5.513, 5.872], [2.409, 3.422, 9.768], [10.245, 7.582, 7.503], [2.654, 9.953, 10.398], [2.109, 0.937, 10.844], [6.762, 8.245, 5.475], [7.498, 1.3, 8.123], [8.756, 9.773, 12.319], [8.402, 5.485, 7.638], [3.696, 0.578, 13.358], [0.429, 5.288, 8.21], [1.288, 7.944, 12.45], [3.124, 0.401, 6.896], [3.268, 7.054, 7.634], [3.757, 6.35, 13.609], [5.768, 1.668, 16.232], [8.284, 6.574, 12.516], [9.973, 4.476, 5.918], [8.511, 3.89, 14.989], [9.521, 5.178, 14.906], [5.882, 6.712, 7.463], [0.396, 2.508, 13.945], [6.69, 8.343, 11.556], [7.385, 10.364, 10.189], [1.796, 0.036, 7.766], [5.55, 1.588, 6.345], [4.544, 6.226, 8.221], [1.875, 8.861, 11.281], [3.195, 3.532, 8.312], [9.218, 6.902, 9.757], [9.584, 3.317, 11.5], [6.843, 8.298, 14.56], [8.194, 2.457, 11.67], [1.057, 1.199, 8.66], [6.973, 10.341, 8.672], [4.412, 6.795, 5.336], [4.245, 4.676, 7.838], [9.366, 8.758, 5.484], [4.045, 2.17, 8.421], [4.888, 2.61, 15.263], [7.913, 9.271, 6.064], [8.308, 4.665, 6.241], [7.144, 5.593, 5.437], [2.264, 9.379, 8.811], [0.287, 1.097, 13.132], [2.872, 6.86, 6.056], [5.365, 10.351, 8.314], [4.579, 6.316, 9.88], [7.734, 9.245, 7.713], [4.22, 10.223, 10.922], [6.051, 6.814, 5.851], [10.495, 2.535, 10.47], [7.751, 3.126, 6.215], [7.277, 9.828, 11.674], [2.563, 7.329, 13.198], [6.316, 4.567, 11.285], [10.432, 3.602, 12.856], [1.903, 3.441, 7.3], [9.243, 4.769, 10.957], [0.908, 4.65, 6.778], [4.82, 0.31, 16.175], [4.766, 0.683, 12.176], [0.64, 10.018, 6.795], [0.274, 8.526, 6.304], [4.538, 0.976, 7.463], [1.43, 2.096, 9.943], [1.712, 7.989, 5.666], [0.282, 6.837, 11.865], [8.768, 7.442, 19.344], [2.135, 5.586, 21.843], [7.251, 3.72, 18.34], [10.108, 2.091, 21.636], [2.59, 8.832, 17.848], [2.136, 9.087, 21.846], [1.681, 3.664, 18.169], [4.764, 5.42, 19.603], [10.358, 9.953, 17.618], [10.055, 5.717, 19.602], [0.429, 2.082, 17.493], [3.601, 9.086, 23.243], [6.266, 0.343, 22.141], [7.381, 2.094, 21.844], [4.853, 5.592, 21.659], [6.266, 7.34, 22.142], [6.159, 5.51, 18.091], [4.896, 0.34, 23.616], [9.579, 2.551, 15.003], [7.711, 3.843, 23.66], [10.134, 9.094, 19.56], [3.922, 6.492, 15.173], [3.485, 6.816, 18.96], [7.378, 9.092, 21.846], [3.618, 0.161, 19.328], [3.601, 2.085, 23.243], [8.858, 2.091, 23.224], [10.15, 7.341, 23.591], [7.71, 0.344, 23.659], [10.106, 5.59, 21.636], [3.6, 5.586, 23.241], [4.853, 9.091, 21.66], [0.759, 7.384, 19.997], [9.332, 1.137, 16.726], [2.453, 7.335, 23.66], [5.22, 2.278, 11.955], [2.453, 3.836, 23.659], [4.896, 7.337, 23.617], [1.021, 0.336, 22.124], [5.952, 3.654, 19.982], [2.923, 6.938, 16.912], [1.021, 3.836, 22.121], [7.425, 9.53, 17.775], [2.453, 0.335, 23.664], [4.465, 2.043, 19.429], [8.858, 5.59, 23.224], [3.255, 1.356, 15.099], [1.013, 0.076, 19.906], [10.151, 3.838, 23.592], [8.712, 10.344, 20.093], [10.148, 0.34, 23.592], [4.896, 3.839, 23.618], [5.693, 2.293, 17.776], [4.854, 2.093, 21.66], [5.26, 8.241, 17.486], [2.59, 5.07, 17.131], [4.284, 8.729, 19.191], [5.894, 7.399, 19.933], [2.136, 2.084, 21.846], [7.142, 7.377, 18.164], [1.02, 7.337, 22.122], [8.857, 9.09, 23.224], [1.882, 0.311, 18.076], [7.38, 5.591, 21.844], [0.863, 4.134, 19.916], [8.475, 4.585, 19.491], [7.711, 7.34, 23.658], [6.266, 3.842, 22.142], [10.106, 9.09, 21.636], [3.466, 3.869, 19.462], [7.864, 3.821, 16.438], [6.019, 0.501, 19.908], [8.207, 1.761, 18.326], [4.888, 5.515, 11.393], [6.253, 0.148, 12.608], [9.898, 10.176, 13.529], [9.516, 10.19, 15.207], [7.256, 1.109, 15.906], [8.511, 6.973, 16.721], [7.491, 0.288, 19.024], [2.957, 2.05, 17.844], [5.273, 6.672, 12.829], [3.596, 5.068, 12.524], [0.011, 5.118, 17.645], [6.912, 7.51, 13.085], [7.368, 3.795, 13.821], [9.978, 6.139, 16.322], [0.919, 7.205, 16.14], [6.274, 9.475, 16.039], [6.714, 3.156, 12.291], [1.933, 0.108, 15.944], [1.799, 2.721, 14.636], [0.546, 8.83, 13.615], [0.616, 9.14, 15.878]]}, "structure_after_r2SCAN": {"cell_angstrom": [10.5, 10.5, 29.0], "elements": "O Si Si Si O O O Si O O O O O O O Si O O Si Si O O Si O O Si O O Si O Si O Si O Si O O O Si O O O O O Si Si O O O Si O O O O Si O O Si O O O O O Si O Si O Si Si Si O O O O Hf O O O Hf Hf O Hf O Hf Hf O O Hf O O O O Hf O O O O Hf Hf O O O Hf O O Hf O O O O Hf O Hf Hf O O Hf Hf Hf O O O O O O O O O Hf O O Hf Hf Hf Hf O O O O Hf O O O O O Ge O Ge O O O Ge O O O O Ge O Ge O Mg Ge O O O Mg", "tags": "0001010110010101001110110111000101111000000100001001010101111010110001011212121111122222121211121222222211212221121212112122121111212212112221111111111111111111111111", "positions_angstrom": [[7.743, 0.365, 5.67], [9.655, 6.299, 8.288], [7.18, 1.645, 6.545], [9.391, 6.092, 11.272], [1.966, 5.513, 5.872], [2.408, 3.4, 9.765], [10.245, 7.582, 7.503], [2.564, 9.836, 10.414], [2.19, 0.884, 10.818], [6.762, 8.245, 5.475], [7.498, 1.3, 8.123], [8.665, 9.431, 12.212], [8.402, 5.485, 7.638], [3.517, 0.149, 13.37], [0.429, 5.288, 8.21], [1.309, 7.685, 12.301], [3.124, 0.401, 6.896], [3.268, 7.054, 7.634], [3.646, 6.03, 13.442], [5.516, 0.833, 16.179], [8.372, 6.394, 12.508], [9.973, 4.476, 5.918], [8.248, 3.2, 14.963], [9.256, 4.469, 14.86], [5.882, 6.712, 7.463], [0.202, 1.987, 13.954], [6.613, 7.999, 11.48], [7.253, 10.2, 10.207], [1.796, 0.036, 7.766], [5.55, 1.588, 6.345], [4.544, 6.226, 8.221], [1.601, 8.811, 11.203], [3.195, 3.532, 8.312], [9.213, 6.758, 9.785], [9.502, 3.054, 11.499], [6.698, 7.734, 14.535], [8.107, 2.194, 11.544], [1.057, 1.199, 8.66], [6.973, 10.341, 8.672], [4.412, 6.795, 5.336], [4.245, 4.676, 7.838], [9.366, 8.758, 5.484], [4.045, 2.17, 8.421], [4.658, 1.878, 15.313], [7.913, 9.271, 6.064], [8.308, 4.665, 6.241], [7.144, 5.593, 5.437], [2.264, 9.379, 8.811], [0.241, 0.607, 13.085], [2.872, 6.86, 6.056], [5.365, 10.351, 8.314], [4.606, 6.215, 9.868], [7.734, 9.245, 7.713], [4.115, 9.874, 10.951], [6.051, 6.814, 5.851], [10.5, 2.395, 10.467], [7.751, 3.126, 6.215], [7.163, 9.503, 11.639], [2.738, 7.22, 12.855], [6.163, 4.159, 11.163], [10.318, 3.142, 12.893], [1.903, 3.441, 7.3], [9.198, 4.531, 10.987], [0.908, 4.65, 6.778], [4.53, -0.489, 16.081], [4.636, 0.291, 12.245], [0.64, 10.018, 6.795], [0.274, 8.526, 6.304], [4.538, 0.976, 7.463], [1.462, 2.047, 9.964], [1.712, 7.989, 5.666], [0.404, 6.478, 11.73], [8.432, 6.496, 19.247], [1.786, 4.624, 21.728], [6.912, 2.834, 18.282], [9.76, 1.129, 21.521], [2.248, 8.045, 17.855], [1.787, 8.125, 21.73], [1.458, 2.886, 18.028], [4.364, 4.548, 19.478], [9.995, 9.154, 17.509], [9.753, 4.783, 19.497], [0.148, 1.3, 17.405], [3.253, 8.123, 23.128], [5.917, -0.62, 22.026], [7.032, 1.131, 21.729], [4.505, 4.629, 21.544], [5.917, 6.378, 22.026], [5.818, 4.612, 18.007], [4.548, -0.623, 23.501], [9.302, 1.867, 14.876], [7.363, 2.88, 23.545], [9.806, 8.165, 19.45], [3.556, 6.0, 15.004], [3.133, 6.09, 19.103], [7.03, 8.13, 21.731], [3.221, -0.648, 19.328], [3.253, 1.123, 23.128], [8.51, 1.128, 23.109], [9.802, 6.379, 23.476], [7.362, -0.619, 23.544], [9.758, 4.628, 21.521], [3.252, 4.623, 23.126], [4.504, 8.129, 21.545], [0.417, 6.452, 19.882], [9.05, 0.4, 16.659], [2.105, 6.373, 23.544], [5.093, 1.858, 11.92], [2.105, 2.874, 23.544], [4.548, 6.375, 23.501], [0.673, -0.626, 22.009], [5.607, 2.767, 19.894], [2.763, 6.274, 16.919], [0.673, 2.873, 22.006], [6.948, 8.573, 17.724], [2.104, -0.627, 23.549], [4.15, 1.157, 19.364], [8.51, 4.627, 23.108], [2.955, 0.715, 15.2], [0.648, -0.848, 19.818], [9.803, 2.875, 23.477], [8.351, 9.364, 19.986], [9.8, -0.622, 23.476], [4.548, 2.877, 23.502], [5.421, 1.354, 17.755], [4.506, 1.13, 21.545], [4.765, 7.272, 17.385], [2.544, 4.373, 17.206], [3.976, 7.922, 19.273], [5.6, 6.504, 19.837], [1.788, 1.122, 21.73], [6.819, 6.466, 18.091], [0.672, 6.374, 22.006], [8.509, 8.128, 23.109], [1.54, -0.504, 18.021], [7.032, 4.629, 21.729], [0.564, 3.21, 19.764], [8.179, 3.645, 19.395], [7.363, 6.378, 23.543], [5.917, 2.879, 22.027], [9.758, 8.128, 21.521], [3.128, 2.946, 19.402], [7.633, 2.982, 16.408], [5.653, -0.502, 19.789], [7.896, 0.852, 18.289], [4.808, 5.21, 11.284], [6.136, -0.26, 12.641], [9.824, 9.694, 13.447], [9.329, 9.565, 15.075], [7.001, 0.298, 15.858], [8.226, 6.145, 16.66], [7.156, -0.631, 18.923], [2.691, 1.203, 17.645], [5.251, 6.227, 12.775], [3.442, 4.791, 12.331], [-0.188, 4.31, 17.519], [6.862, 7.131, 12.996], [7.104, 3.242, 13.794], [9.75, 5.411, 16.263], [0.656, 6.477, 16.062], [5.861, 8.609, 16.031], [6.571, 2.755, 12.191], [1.673, -0.672, 15.883], [1.529, 2.158, 14.799], [0.462, 8.339, 13.531], [0.328, 8.396, 15.766]]}, "run_times": ["melt and quench of 2 cells with the learned potential PET-MAD, 64 runs (166 atoms): 1,960 to 6,501 s each on 4 vCPUs (AMD EPYC, Intel Xeon).", "r²SCAN relaxation, 128 runs (166 atoms): 92 to 930 s each on 16 vCPUs (AMD EPYC, Intel Xeon).", "HSE06 single point, 4 runs (166 atoms): 463 to 975 s each on 16 vCPUs (AMD EPYC, Intel Xeon)."]}